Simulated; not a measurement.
{"formula": "Ca5PtGa2", "space_group": "I4/mcm", "property": "relaxed structure and formation energy", "method": {"name": "r²SCAN", "program": "our DFT code", "known_error": "On alloys and other crystals with few anions or none in our tests, it missed measured formation enthalpies by 0.05 eV per atom and volumes by 1.5% on average. Its competing phases and elements may have used any of our builds. Put on one zero, their energies agreed within 0.13 meV per atom in nine of ten, but about one magnetic run in fifty ended in another state."}, "notes": ["A learned potential took the relaxation's first steps, and DFT finished it. No distortion of lower symmetry was looked for, except any that an order of spins or orbitals brings, so the crystal may be unstable against one.", "The values with spin–orbit coupling rest on a further run, with no atom moved. All the others leave it out. In our tests on six compounds, our DFT code and VASP differed by 0.01 eV per atom on average in the coupling's effect on the formation energy.", "The hull is built from a list of measured and predicted phases of these elements, in the same method. Most of those were relaxed by a learned potential and then loosely by DFT, which in a few left the potential's cell as it was.", "In our tests the cohesive energies of 22 transition metals missed by 0.4 eV per atom on average, and a compound carries its elements' errors in proportion.", "The states at the Fermi level are averaged over about 0.1 eV.", "A label such as Ca1 counts that element's sites, in the structure's order.", "The formation energy is relative to fcc Ca, fcc Pt and α-Ga.", "Our list of phases has no other structure of this formula, so none was compared."], "structure": {"cell": {"a": 7.512, "c": 15.486}, "sites": [["Ca", "4c", 0, 0, 0], ["Ca", "16l", 0.1774, 0.6774, 0.1508], ["Pt", "4a", 0, 0, 0.25], ["Ga", "8h", 0.3847, 0.8847, 0]], "relaxed_in": "r²SCAN", "before_relaxation": {"source": "a calculated one from the Alexandria database", "space_group": "I4/mcm", "cell": {"a": 7.529, "c": 15.623}, "sites": [["Ca", "4c", 0, 0, 0], ["Ca", "16l", 0.1768, 0.6768, 0.1514], ["Pt", "4a", 0, 0, 0.25], ["Ga", "8h", 0.3826, 0.8826, 0]]}}, "values": {"formation_energy_eV_per_atom": -0.527, "energy_above_hull_meV_per_atom": 78, "cohesive_energy_eV_per_atom": 3.25, "band_gap_eV": 0.0, "states_at_fermi_level_per_eV_per_atom": 0.67, "unenhanced_sommerfeld_coefficient_mJ_per_K2_per_mol_of_atoms": 1.58, "density_g_per_cm3": 4.07, "volume_Å3_per_atom": 27.31, "magnetic_order": "none", "formation_energy_with_spin_orbit_eV_per_atom": -0.514, "band_gap_with_spin_orbit_eV": 0.0, "states_at_fermi_level_with_spin_orbit_per_eV_per_atom": 0.69, "dimensions_of_bonding": 3, "is_polar": false, "nearest_neighbours_Å": {"Ga–Ga": 2.45, "Ca–Ga": 3.02, "Ca–Pt": 3.16}, "neighbours": {"Ca1": "4 Ga at 3.02 Å, 8 Ca at 3.62 Å and 2 Pt at 3.87 Å", "Ca2": "2 Pt at 3.16 Å, 3 Ga (1 at 3.21 and 2 at 3.24 Å) and 10 Ca at 3.44 to 4.07 Å", "Pt": "10 Ca (8 at 3.16 and 2 at 3.87 Å)", "Ga": "1 Ga at 2.45 Å and 8 Ca (2 at 3.02, 2 at 3.21 and 4 at 3.24 Å)"}, "lowest_mixture_of_other_formulas": [{"formula": "Ca8Ga7", "space_group": "P2_13", "share_of_atoms": 0.463, "formation_energy_eV_per_atom": -0.519, "structure_is_by_analogy": true}, {"formula": "Ca7Pt3", "space_group": "Pnma", "share_of_atoms": 0.417, "formation_energy_eV_per_atom": -0.769, "structure_is_by_analogy": true}, {"formula": "Ca28Ga11", "space_group": "Imm2", "share_of_atoms": 0.12, "formation_energy_eV_per_atom": -0.362, "structure_is_from": "the Materials Project"}], "energy_above_that_mixture_meV_per_atom": 78}, "notes_on_the_results": {"notes": ["No moments survive from a start with parallel spins."]}, "run_times": {"relaxation_and_ground_state": ["The learned potential PET-MAD, first guess at the structure, which DFT may not use (16 atoms): 10 s on 4 vCPUs (AMD EPYC).", "Our DFT code, r²SCAN single point, 4 runs (16 atoms): from 9 s (75 k-points, light settings) to 26 s (3×3×3 k-mesh, spin-polarised) on 4 vCPUs (Intel Xeon), summing to 75 s.", "Our DFT code, r²SCAN relaxation (16 atoms, 5×5×5 k-mesh, 7 steps): 15 s on 16 vCPUs (Intel Xeon).", "Our DFT code, r²SCAN single point with band energies (16 atoms, 147 k-points, bands at 70 k-points): 27 s on 16 vCPUs (Intel Xeon).", "Our DFT code, r²SCAN single point with density of states (16 atoms, 75 k-points, 600-point k-mesh for the density of states): 28 s on 16 vCPUs (AMD EPYC).", "Our DFT code, r²SCAN+SOC single point with density of states (16 atoms, 75 k-points, 600-point k-mesh for the density of states): 61 s on 16 vCPUs (Intel Xeon).", "Together these used 41 vCPU-minutes."]}}